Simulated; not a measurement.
{"material": "amorphous Mg₀.₆Sc₀.₄O₀.₈₇N₀.₂₂ on GaN", "family": "amorphous insulators on GaN and silicon carbide", "design": {"channel": "GaN", "host": "Mg", "guest": "Sc", "share": 0.4, "nitrogen": 0.2}, "what": "one cell of amorphous Mg₀.₆Sc₀.₄O₀.₈₇N₀.₂₂", "formula": "Mg35Sc23N13O50", "method": "Quenched from the melt with the learned potential PET-MAD, which also gave the vibrations, and relaxed with its cell in r²SCAN (our DFT code). The gap with vibrations is from one snapshot, so its difference from the gap at rest is noisy. A gap is at Γ. It passes over one filled level for every 20 anions, and up to as many empty ones that are spread over fewer than ten atoms. The optical permittivity is from r²SCAN in VASP.", "check_against_measurements": {"summary": "Barriers for holes were compared with 18 photoemission values from three groups, mostly of simple oxides on GaN. A change of insulator within one group's values was 0.63 eV off, against 1.03 eV for predicting no change, but among the metal oxides alone it was hardly better than predicting no change. Barriers for electrons failed the same check (1.6 eV off, no better than no change), and oxynitrides, the interface's own dipole and the other properties are unchecked.", "properties": {"barrier for holes": {"bar": "missed, with an error in a change of 0.63 eV, where 0.5 was allowed and predicting no change gives 1.03", "least_change_taken_as_resolved": "0.65 eV"}}, "failed": {"barrier for electrons": "an error in a change of 1.63 eV, against a bar of 0.50 and 1.60 for predicting no change"}}, "known_limit": "Against 12 measured cases on GaN and SiC, ten of this method's conduction edges were within about 0.8 eV, as often high as low. MgO's was about 3 eV too low, and that of an oxide of Al and Ti 1.5 eV too high. So a change in the barrier for electrons between insulators was no better than predicting none.", "caveats": ["By our own rule, a cell is partly crystallised if its cations' strongest Bragg peak is over half a perfect crystal's. Glassy ones have 0.15 to 0.4 of it, and some lie between.", "The hybrid's gaps of these glasses can miss those of real films by about 2 eV either way. Silica's is 9.9 eV against a measured 8.9 (Afanas'ev and Stesmans, 2000), and MgO's barriers on GaN are 2.3 eV for holes and 0.1 for electrons, against a measured 1.2 and 2.8 (Supardan and colleagues, 2019)."], "quench_ps": 14.7, "partly_crystallised": false, "density_g_cm3": 3.221, "optical_permittivity_zz": 3.939, "gap_ev": {"r2scan": 3.087, "hse06": 3.86, "dielectric_dependent_pbe0": 4.616, "dielectric_dependent_pbe0_with_vibrations": 4.448}, "cations": {"Mg": {"anions_around": 4.457, "median_bond_angstrom": 2.047}, "Sc": {"anions_around": 5.435, "median_bond_angstrom": 2.11}}, "largest_force_left_ev_angstrom": 0.053, "structure_from_learned_potential": {"lattice_angstrom": [[11.384, 0.0, 0.0], [0.0, 11.384, 0.0], [0.0, 0.0, 11.384]], "sites_fractional": [["Mg", 0.5138, 0.1658, 0.4951], ["Mg", 0.6061, 0.6941, 0.9019], ["O", 0.8003, 0.2781, 0.6916], ["Mg", 0.6434, 0.6277, 0.433], ["N", 0.9976, 0.8047, 0.4667], ["N", 0.941, 0.9525, 0.0066], ["O", 0.172, 0.977, 0.5686], ["Mg", 0.2339, 0.6361, 0.7479], ["Sc", 0.973, 0.2328, 0.22], ["O", 0.4442, 0.9623, 0.2137], ["Mg", 0.4487, 0.7366, 0.6342], ["O", 0.2956, 0.1538, 0.7164], ["Mg", 0.3178, 0.8507, 0.1748], ["N", 0.0284, 0.667, 0.9436], ["N", 0.5891, 0.0507, 0.626], ["O", 0.5624, 0.2547, 0.1031], ["Mg", 0.9193, 0.1713, 0.6312], ["Sc", 0.1275, 0.7508, 0.3075], ["O", 0.8946, 0.5335, 0.1027], ["Sc", 0.8357, 0.4228, 0.5937], ["O", 0.5469, 0.3015, 0.3639], ["O", 0.0903, 0.119, 0.1425], ["Sc", 0.2328, 0.151, 0.5443], ["O", 0.5384, 0.6359, 0.2833], ["Sc", 0.6622, 0.1515, 0.9827], ["Sc", 0.8274, 0.9554, 0.1505], ["O", 0.7937, 0.5976, 0.3279], ["O", 0.5709, 0.5319, 0.8395], ["Mg", 0.7414, 0.5065, 0.8813], ["O", 0.3068, 0.3139, 0.5172], ["O", 0.0546, 0.5945, 0.3215], ["Mg", 0.3872, 0.7997, 0.9088], ["Mg", 0.0816, 0.9441, 0.1492], ["Sc", 0.5602, 0.9754, 0.7875], ["O", 0.2865, 0.795, 0.6757], ["Mg", 0.0686, 0.8423, 0.9192], ["O", 0.3936, 0.3356, 0.8777], ["O", 0.3074, 0.6475, 0.9022], ["Mg", 0.2997, 0.0661, 0.2903], ["Mg", 0.8772, 0.2923, 0.8527], ["O", 0.6339, 0.0754, 0.3816], ["O", 0.2797, 0.6747, 0.2003], ["Sc", 0.3526, 0.3329, 0.7043], ["Mg", 0.5839, 0.871, 0.139], ["N", 0.9238, 0.8307, 0.7346], ["Mg", 0.6863, 0.6174, 0.1907], ["O", 0.3691, 0.0674, 0.4567], ["Mg", 0.719, 0.3453, 0.3781], ["O", 0.8993, 0.0287, 0.5396], ["Sc", 0.88, 0.9748, 0.8381], ["N", 0.717, 0.32, 0.921], ["O", 0.1999, 0.1653, 0.9406], ["Sc", 0.4499, 0.3541, 0.2088], ["Mg", 0.3075, 0.4756, 0.9319], ["O", 0.134, 0.9603, 0.8056], ["Mg", 0.3722, 0.1649, 0.8807], ["O", 0.4191, 0.4665, 0.074], ["O", 0.859, 0.2645, 0.4668], ["O", 0.7787, 0.5458, 0.709], ["Mg", 0.0313, 0.3106, 0.4571], ["Mg", 0.2348, 0.9966, 0.9517], ["Mg", 0.8536, 0.8637, 0.5731], ["Mg", 0.4431, 0.623, 0.1343], ["O", 0.8204, 0.3382, 0.2431], ["Mg", 0.0833, 0.4221, 0.6928], ["Mg", 0.9298, 0.4861, 0.2719], ["O", 0.7461, 0.7884, 0.1735], ["O", 0.1795, 0.4781, 0.0541], ["Sc", 0.0424, 0.9916, 0.4174], ["O", 0.5375, 0.1474, 0.858], ["N", 0.1956, 0.9218, 0.3108], ["O", 0.9082, 0.045, 0.2901], ["O", 0.7261, 0.8075, 0.4659], ["N", 0.3382, 0.2209, 0.217], ["O", 0.2401, 0.462, 0.7473], ["N", 0.6691, 0.0299, 0.1192], ["O", 0.0787, 0.6499, 0.6736], ["O", 0.1234, 0.1606, 0.4084], ["O", 0.7176, 0.0233, 0.8535], ["Sc", 0.0187, 0.4748, 0.9903], ["Mg", 0.1941, 0.6735, 0.031], ["O", 0.9754, 0.8055, 0.2061], ["Sc", 0.5481, 0.3964, 0.9663], ["Sc", 0.0838, 0.8292, 0.647], ["Sc", 0.2924, 0.8802, 0.4695], ["O", 0.6579, 0.507, 0.0652], ["O", 0.3437, 0.4616, 0.3299], ["Sc", 0.8622, 0.7554, 0.3412], ["Sc", 0.5976, 0.5012, 0.6648], ["O", 0.0805, 0.2455, 0.6359], ["O", 0.3823, 0.9746, 0.8649], ["O", 0.9571, 0.1394, 0.8185], ["O", 0.0018, 0.4605, 0.5429], ["O", 0.7809, 0.6761, 0.9158], ["Sc", 0.5943, 0.9332, 0.4849], ["O", 0.5284, 0.7956, 0.7816], ["Sc", 0.9227, 0.6555, 0.7862], ["Sc", 0.6354, 0.2146, 0.7218], ["Mg", 0.2847, 0.9634, 0.7207], ["Mg", 0.0712, 0.6159, 0.4982], ["O", 0.4588, 0.8246, 0.4822], ["N", 0.5238, 0.329, 0.6345], ["Sc", 0.548, 0.1102, 0.2221], ["N", 0.4864, 0.5811, 0.5465], ["Mg", 0.1898, 0.5069, 0.2338], ["O", 0.9668, 0.4417, 0.8224], ["Mg", 0.1264, 0.1449, 0.7772], ["Mg", 0.7818, 0.3822, 0.0855], ["Mg", 0.2423, 0.3055, 0.3467], ["Mg", 0.3883, 0.6395, 0.3854], ["N", 0.2055, 0.856, 0.0402], ["N", 0.0822, 0.3583, 0.279], ["O", 0.2362, 0.7078, 0.446], ["O", 0.6947, 0.4657, 0.5], ["O", 0.9531, 0.2918, 0.0328], ["Mg", 0.0153, 0.131, 0.9888], ["Sc", 0.8929, 0.7069, 0.0537], ["O", 0.5047, 0.7566, 0.0368], ["Mg", 0.804, 0.1049, 0.4159], ["Mg", 0.2047, 0.2438, 0.1015], ["Sc", 0.4543, 0.4136, 0.4734]]}, "structure_after_r2scan": {"lattice_angstrom": [[11.517, -0.172, -0.134], [-0.172, 11.074, -0.157], [-0.134, -0.157, 11.595]], "sites_fractional": [["Mg", 0.5176, 0.1575, 0.5111], ["Mg", 0.6094, 0.6919, 0.9074], ["O", 0.8033, 0.269, 0.6897], ["Mg", 0.6438, 0.6296, 0.4303], ["N", 0.9951, 0.8108, 0.477], ["N", 0.9384, 0.9443, 0.0094], ["O", 0.1687, 0.9798, 0.5698], ["Mg", 0.2344, 0.6429, 0.7468], ["Sc", 0.9753, 0.2331, 0.2173], ["O", 0.45, 0.9664, 0.2201], ["Mg", 0.4498, 0.7365, 0.6327], ["O", 0.2971, 0.1564, 0.7148], ["Mg", 0.3155, 0.8578, 0.1781], ["N", 0.0294, 0.6655, 0.9466], ["N", 0.594, 0.0385, 0.6313], ["O", 0.5535, 0.2517, 0.0957], ["Mg", 0.9235, 0.1605, 0.6427], ["Sc", 0.1297, 0.7455, 0.3006], ["O", 0.9024, 0.5314, 0.1], ["Sc", 0.8365, 0.4158, 0.5908], ["O", 0.5563, 0.3115, 0.3468], ["O", 0.0884, 0.1265, 0.137], ["Sc", 0.2277, 0.1554, 0.546], ["O", 0.533, 0.645, 0.2814], ["Sc", 0.6566, 0.1474, 0.9876], ["Sc", 0.8323, 0.9532, 0.1563], ["O", 0.7764, 0.5748, 0.3199], ["O", 0.5762, 0.527, 0.8353], ["Mg", 0.7421, 0.5027, 0.8776], ["O", 0.3068, 0.3208, 0.5168], ["O", 0.0113, 0.6163, 0.3391], ["Mg", 0.3969, 0.7983, 0.9095], ["Mg", 0.0856, 0.9495, 0.1532], ["Sc", 0.5571, 0.9698, 0.7885], ["O", 0.2922, 0.7968, 0.6643], ["Mg", 0.0669, 0.8469, 0.9229], ["O", 0.4001, 0.3404, 0.8687], ["O", 0.3023, 0.6507, 0.9034], ["Mg", 0.3137, 0.0671, 0.2985], ["Mg", 0.8765, 0.2852, 0.8528], ["O", 0.6328, 0.0774, 0.3924], ["O", 0.2661, 0.6693, 0.1893], ["Sc", 0.3581, 0.3401, 0.6984], ["Mg", 0.5872, 0.8728, 0.1465], ["N", 0.9151, 0.832, 0.7328], ["Mg", 0.6765, 0.6197, 0.19], ["O", 0.3664, 0.0693, 0.4652], ["Mg", 0.7256, 0.376, 0.3624], ["O", 0.894, 0.0338, 0.5298], ["Sc", 0.8636, 0.9623, 0.8483], ["N", 0.7158, 0.3129, 0.9156], ["O", 0.2046, 0.1668, 0.9374], ["Sc", 0.4478, 0.3553, 0.206], ["Mg", 0.3067, 0.473, 0.9271], ["O", 0.14, 0.9542, 0.8052], ["Mg", 0.3755, 0.1678, 0.8736], ["O", 0.4199, 0.4689, 0.0712], ["O", 0.8549, 0.2835, 0.4574], ["O", 0.7838, 0.5404, 0.7132], ["Mg", 0.027, 0.3184, 0.4552], ["Mg", 0.242, 0.9978, 0.9516], ["Mg", 0.8495, 0.8656, 0.5697], ["Mg", 0.4357, 0.6288, 0.1371], ["O", 0.8219, 0.3295, 0.2317], ["Mg", 0.084, 0.4189, 0.6969], ["Mg", 0.9293, 0.4821, 0.2636], ["O", 0.7476, 0.7851, 0.1715], ["O", 0.1827, 0.4443, 0.0461], ["Sc", 0.0359, 0.9912, 0.419], ["O", 0.5389, 0.1453, 0.8555], ["N", 0.1986, 0.9207, 0.3136], ["O", 0.9118, 0.0563, 0.2905], ["O", 0.7242, 0.7986, 0.4641], ["N", 0.3295, 0.2247, 0.2198], ["O", 0.2422, 0.4649, 0.7452], ["N", 0.6779, 0.0372, 0.133], ["O", 0.0783, 0.6591, 0.6816], ["O", 0.1171, 0.1686, 0.4125], ["O", 0.7042, 0.0012, 0.8773], ["Sc", 0.0212, 0.4698, 0.988], ["Mg", 0.1937, 0.6838, 0.0251], ["O", 0.9748, 0.8131, 0.2142], ["Sc", 0.5484, 0.3968, 0.9665], ["Sc", 0.0743, 0.8387, 0.6525], ["Sc", 0.2884, 0.8787, 0.4749], ["O", 0.6637, 0.5097, 0.0588], ["O", 0.3489, 0.4644, 0.3261], ["Sc", 0.8762, 0.7348, 0.3434], ["Sc", 0.6042, 0.5049, 0.6603], ["O", 0.0808, 0.2404, 0.6434], ["O", 0.3825, 0.9727, 0.8648], ["O", 0.954, 0.1267, 0.819], ["O", 0.0034, 0.4637, 0.5528], ["O", 0.7848, 0.6788, 0.9139], ["Sc", 0.5975, 0.9261, 0.4832], ["O", 0.5251, 0.7854, 0.7862], ["Sc", 0.9227, 0.6522, 0.786], ["Sc", 0.6375, 0.2183, 0.7293], ["Mg", 0.2865, 0.9657, 0.72], ["Mg", 0.0685, 0.6233, 0.5042], ["O", 0.4539, 0.8197, 0.4785], ["N", 0.5288, 0.3231, 0.6281], ["Sc", 0.5603, 0.1193, 0.2307], ["N", 0.4881, 0.5791, 0.5449], ["Mg", 0.2082, 0.4939, 0.2163], ["O", 0.9703, 0.4364, 0.8226], ["Mg", 0.128, 0.1414, 0.78], ["Mg", 0.7868, 0.3825, 0.0789], ["Mg", 0.2357, 0.307, 0.3486], ["Mg", 0.3931, 0.6422, 0.3945], ["N", 0.2026, 0.8655, 0.0465], ["N", 0.0807, 0.373, 0.2824], ["O", 0.231, 0.6983, 0.4367], ["O", 0.6951, 0.4724, 0.5059], ["O", 0.9489, 0.2892, 0.0264], ["Mg", 0.0126, 0.1265, 0.9868], ["Sc", 0.8931, 0.7069, 0.0517], ["O", 0.5062, 0.7569, 0.0391], ["Mg", 0.8035, 0.1179, 0.4107], ["Mg", 0.2067, 0.2506, 0.0931], ["Sc", 0.4598, 0.4089, 0.4673]]}, "run_times": ["r²SCAN and HSE06 on the channel's crystal in our DFT code (4 atoms): 11 s on 16 vCPUs (Intel Xeon).", "melt, quench and vibrations of the glass with PET-MAD, 6 runs (121 atoms): 1,007 to 1,091 s each on 4 vCPUs (Intel Xeon).", "r²SCAN relaxation of the glass in our DFT code, 6 runs (121 atoms): 103 to 724 s each on 16 vCPUs (AMD EPYC, Intel Xeon).", "levels of the glass in our DFT code, once with HSE06 and twice with dielectric-dependent PBE0, 6 runs (121 atoms): 276 to 808 s each on 16 vCPUs (AMD EPYC, Intel Xeon).", "melt and quench of the insulator on the channel with PET-MAD, 10 runs (306 atoms): 1,186 to 3,599 s each on 16 vCPUs (AMD EPYC).", "r²SCAN relaxation of the stack in our DFT code, 10 runs (396 atoms): 345 to 621 s each on 16 vCPUs (AMD EPYC, Intel Xeon)."]}